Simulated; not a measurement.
{"formula": "YVO4", "space_group": "I4_1/a", "property": "point defect", "of": {"defect": "interstitial V"}, "method": {"name": "r²SCAN supercell at one k-point, searched from several starting structures in PBEsol, relaxed in VASP, given its energies by single points in our DFT code, corrected for its size, and set against HSE06's band edges", "program": "VASP 6.6.1 for the supercells' structures, with our DFT code for their energies, our DFT code for the band edges and the permittivity, and pydefect 0.10.1 for the correction", "known_error": "This sort of defect wasn't checked systematically, but donors' levels deeper than 0.1 eV were 0.4 eV from measured ones on average, and anion vacancies' 0.6 eV; formation energies were 0.5 eV off for Schottky and Frenkel pairs, nearly all in halides, and a like calculation of neutral oxygen vacancies was 0.8 eV off. All those tests but the oxygen vacancies' had VASP's energies for the supercells, and not our DFT code's. The cells weren't relaxed again in our DFT code, which would usually change the energies only slightly. A capture's relaxation and emission peak are more sensitive to that."}, "notes": ["Charges from +5 to −1 were calculated, in a supercell of 60 atoms whose images lie 9.7 Å apart. There, at one mean-value k-point, away from Γ, VASP relaxed 32 defect structures with PBEsol, and then, with r²SCAN, the best at each charge that the defect held. A relaxation stops, often at its first step in the second functional, once it is predicted to gain under 4 meV more in the first or 8 meV in the second, and that gain is counted. One that runs out of steps may have up to 50 meV left. The size correction (after Kumagai and Oba) uses a static permittivity of 12.0 to 17.4 by axis.", "The remaining notes are on the crystal's structure and ground state.", "A real form can lie above another if it is made at high pressure or temperature. DFT can also misrank two forms, as r²SCAN puts rutile above anatase, and hcp Co above bcc.", "In our tests on thirteen oxides of pentavalent V, the gap in r²SCAN was from 13% narrower than the measured one to 30% wider, and more often wider."], "caution": "Some of these results are doubtful; see the notes after them.", "structure": {"origin_choice": 2, "cell": {"a": 5.028, "c": 11.203}, "sites": [["Y", "4a", 0, 0.25, 0.125], ["V", "4b", 0, 0.25, 0.625], ["O", "16f", 0.1446, 0.0034, 0.2946]], "relaxed_in": "r²SCAN", "starting_structure": "a calculated one from the Materials Project"}, "values": {"host_band_gap_eV": 4.4, "stable_charges": [5, 4, 3, 2, 1, 0, -1], "transition_levels": [{"charges": "+5/+4", "above_valence_band_eV": 0.86, "below_conduction_band_eV": 3.54}, {"charges": "+4/+3", "above_valence_band_eV": 1.35, "below_conduction_band_eV": 3.05}, {"charges": "+3/+2", "above_valence_band_eV": 2.27, "below_conduction_band_eV": 2.13}, {"charges": "+2/+1", "above_valence_band_eV": 2.79, "below_conduction_band_eV": 1.61}, {"charges": "+1/0", "above_valence_band_eV": 3.16, "below_conduction_band_eV": 1.24}, {"charges": "0/-1", "above_valence_band_eV": 3.78, "below_conduction_band_eV": 0.62}], "formation_energy_with_fermi_level_at_valence_band_top_eV": {"+5": -8.82, "+4": -7.96, "+3": -6.61, "+2": -4.34, "+1": -1.56, "0": 1.6, "-1": 5.38}, "formation_energy_with_fermi_level_in_mid_gap_eV": -0.01, "growth_for_these_energies": {"favours_the_defect": "most", "chemical_potentials_from_elements_at_0_K_eV": {"V": -1.96}, "in_equilibrium_with": ["solid V₂O₃ from the Materials Project", "solid YVO₃"]}, "opposite_growth": {"chemical_potentials_from_elements_at_0_K_eV": {"V": -7.19}, "in_equilibrium_with": ["O₂ gas at 1000 K and 1 bar", "solid Y₂O₃ from the Materials Project"], "adds_to_formation_energy_eV": 5.24}, "unpaired_electrons": {"+5": 0, "+4": 1, "+3": 2, "+2": 1, "+1": 2, "0": 3, "-1": 4}, "capture_of_a_carrier": {"charge_before": 2, "captures": "hole", "zero_phonon_line_eV": 2.27, "relaxation_energy_eV": 0.75, "mean_phonon_energy_meV": 66, "huang_rhys_factor": 11.3, "classical_barrier_to_nonradiative_capture_eV": 0.77, "emission_peak_if_radiative_eV": 1.52, "emission_width_at_300_K_eV": 0.57}}, "ground_state": {"method": "r²SCAN", "program": "our DFT code", "energy_above_hull_meV_per_atom": 24, "magnetic_order": "none"}, "notes_on_the_results": {"notes": ["Aligned by the mean electrostatic potential, HSE06's valence-band top lies 0.71 eV below r²SCAN's, and its conduction-band bottom 0.56 eV above r²SCAN's, whose gap is 3.14 eV with the supercell's settings. Unless it is said below, a deep level stays put while those edges move, so its depth changes by that edge's shift.", "The formation energies and levels are from single points in our DFT code with r²SCAN, at the same k-point, on the structures that VASP relaxed: the perfect cell's and the defect's at charges of +5, +4, +3, +2, +1, 0 and −1. The elements' energies are our DFT code's too, as the chemical potentials are. The structures, the spins, the orbitals that decide which states count and the relaxation that follows a capture are VASP's. So are r²SCAN's own gap and band edges above, and the energy by which the perfect crystal traps a carrier, which therefore compares only roughly with the energies here.", "At a charge of +3, with two unpaired electrons and 86% of the atoms' spin on two V, it has 6 O at 1.81 to 2.09 Å. At a charge of +2, with one unpaired electron and 79% of the atoms' spin on two V, it has 6 O at 1.89 to 2.04 Å. At a charge of +4, with one unpaired electron and 87% of the atoms' spin on two V, it has 6 O at 1.86 to 1.93 Å. At a charge of +1, with two unpaired electrons and 61% of the atoms' spin on two V, it has 6 O at 1.90 to 2.05 Å. At a charge of +5, it has 6 O at 1.77 to 2.02 Å.", "From its element at 0 K, whatever else that would form, it costs 1.96 eV less.", "At a charge of +2 the defect can capture a hole from the valence-band top, which frees 2.27 eV. The atoms then move, by 2.2 amu^½ Å in mass-weighted distance, and give 0.75 eV to phonons, so the emission peaks at 1.52 eV. Of that relaxation, 0.33 eV is the correction for the cell's size, mostly for the ions' polarisation beyond it. The motion and its forces are only those within the cell. By the forces that set off that motion, the phonons' mean energy is 66 meV, and so the Huang–Rhys factor is 11. That makes the band 0.52 eV wide at half its height in the cold, and 0.57 eV at 300 K. The two states' parabolas cross 0.77 eV up, which is the classical barrier to capture without light. Any error in HSE06's gap passes into these energies. Stiff modes rule the phonons' mean energy, so the Huang–Rhys factor is a lower bound. This isn't the light of a transition within V's own d or f shells, which wasn't calculated. The hole is taken from its band's edge, though by this method it first traps itself in this crystal, by 0.31 eV, which would lower the zero-phonon line by as much. In our tests in GaN, this method's emission peaks were 0.15 to 0.9 eV too low.", "Where V has a partly filled d or f shell, its levels are less sure, since r²SCAN misplaces such a shell. At a charge of +5 the correction for the cell's size is 4.1 eV. It takes the charge as a point, and hasn't been tested here at so high a charge, so what rests on that state is less sure than usual.", "O₂ is taken as no richer than at 1000 K and 1 bar, and all else is at 0 K. With the Fermi level less than 2.20 eV above the valence-band top its energy is below zero, so it would form until it had pushed the Fermi level back.", "The size correction reaches 4.1 eV, so the energy at a charge of +5, +4 and +3 is less sure. By this method, the last electron at a charge of −1 is bound hardly more deeply, if at all, than one that traps itself in the perfect crystal, which gains 0.64 eV with its self-interaction avoided. So it may belong or pass to the host, and that charge may not be stable. Its structure at a charge of 0 and −1 isn't described here, and may differ by bonds that are broken or made. Only its likeliest places were calculated, so a lower one may have been missed. Only the nearest neighbours are listed, so longer bonds may be left out. In such a compound of V, HSE06's gap may be too wide as well as too narrow, and the levels' depths err with it. The edges' error also passes into the formation energies of charged states, and of those with a shallow or localised carrier.", "The remaining notes are on the crystal's structure and ground state.", "The crystal lies 24 meV per atom above another structure of this formula, a measured one (COD 9009764) in space group I4_1/amd."]}, "run_times": {"this_property": ["Our DFT code, r²SCAN single point, 9 runs: from 4 s (12 atoms, 75 k-points) to 96 s (61 atoms, 1 k-point, spin-polarised, charged cell) on 4 vCPUs (Intel Xeon), summing to 7.5 min.", "Our DFT code, HSE06 single point with band energies (12 atoms, 32 k-points, bands at 2 k-points): 19 s on 16 vCPUs (Intel Xeon).", "Our DFT code, r²SCAN single point with band energies (12 atoms, 128 k-points, bands at 4 k-points): 6 s on 4 vCPUs (AMD EPYC).", "Our DFT code, r²SCAN DFPT Γ-point phonons, permittivity and Born charges with their ground state (12 atoms, 75 k-points, further k-points of its own for the field's response): 27 s on 4 vCPUs (Intel Xeon 6975P-C).", "pydefect, finite-size charge corrections, 42 runs: 2 to 4 s each on 4 vCPUs (AMD EPYC), summing to 1.7 min.", "Its runs, timed or not, include those on the perfect crystal, and any on an element, but not those behind its hull of competing phases."]}}